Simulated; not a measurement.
{"formula": "Ca2Pd3InGa4", "space_group": "P-4m2", "property": "plasma frequency and Fermi velocity", "method": {"name": "r²SCAN", "program": "The DFT code and BoltzTraP2 26.3.1", "known_error": "In our tests on 28 metals, its plasma frequencies missed the measured ones by 13% in the median and were mostly too high, most of all in the magnets Fe and FeSn, at 1.7 and 2.6 times the measured."}, "notes": ["BoltzTraP2 interpolated the bands from 654 irreducible k-points. The sums over the Fermi surface are at 300 K, without spin–orbit coupling. The plasma frequency is Drude's, unscreened. All electrons are taken to have one mean free path λ, which isn't calculated. Correlations that make electrons heavier are left out."], "values": {"plasma_frequency_eV": 5.21, "rms_fermi_velocity_1e5_m_per_s": 6.7, "resistivity_times_mean_free_path_1e-16_ohm_m2": 12.4, "lowest_plasma_frequency_eV": 3.39, "highest_plasma_frequency_eV": 5.92, "resistivity_times_mean_free_path_along_best_axis_1e-16_ohm_m2": 9.66, "resistivity_times_mean_free_path_along_worst_axis_1e-16_ohm_m2": 29.3}, "structure": {"cell": {"a": 4.229, "c": 11.004}, "sites": [["Ca", "2g", 0, 0.5, 0.2588], ["Pd", "1a", 0, 0, 0], ["Pd", "2g", 0, 0.5, 0.6261], ["In", "1b", 0.5, 0.5, 0], ["Ga", "1c", 0.5, 0.5, 0.5], ["Ga", "1d", 0, 0, 0.5], ["Ga", "2g", 0, 0.5, 0.8504]], "relaxed_in": "r²SCAN", "starting_structure": "a calculated one from the Alexandria database"}, "ground_state": {"method": "r²SCAN", "program": "dft", "energy_above_hull_meV_per_atom": 53, "magnetic_order": "none"}, "notes_on_the_results": {"notes": ["The plasma frequency is 5.92 eV in the ab plane and 3.39 along c, with a root mean square of 5.21. On their own k-mesh, these sums have 0.46 states per eV and atom at the Fermi level.", "The resistivity times λ is 9.66 × 10⁻¹⁶ Ω m² in the ab plane and 29.3 along c, with a harmonic mean of 12.4."]}, "run_times": {"this_property": ["r²SCAN single point with band energies (10 atoms, 256 k-points, bands at 50 k-points): 25 s on 4 vCPUs (AMD EPYC).", "r²SCAN single point with band energies, 6 runs (10 atoms, 256 k-points): from 17 s (bands at 105 k-points) to 40 s (bands at 320 k-points) on 16 vCPUs (AMD EPYC), summing to 2.9 min.", "BoltzTraP2, band interpolation and Boltzmann transport, 4 runs (10 atoms, 8 bands): from 4 s (50 irreducible k-points) to 6 s (654 irreducible k-points) on 4 vCPUs (AMD EPYC), summing to 20 s.", "Together these used 49 vCPU-minutes."]}}